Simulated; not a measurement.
{"material": "amorphous SiO₂/largely crystalline HfO₂ with an oxide layer of In", "family": "dipole layers between amorphous silica and largely crystalline hafnia", "design": {"dopant": "In", "codopant": null, "share": 50}, "added_cations_1e14_per_cm2": {"In": 7.26}, "method": "Learned potentials made this structure. NEP89 quenched the two films, and PET-MAD relaxed them, and then, with every mass set to 25 u, melted the middle of the stack at 5000 K, held it at 3200 K for 4.5 ps, cooled it to 1400 K in 9 ps and then to 100 K, and relaxed it. r²SCAN at 500 eV (PAW, Γ point, dipole correction) then relaxed it for up to 12 steps, towards 0.12 eV/Å. Atoms tagged 0 stayed where the potentials put them, and those tagged 2 moved as one body. The undoped stacks' and crystalline oxides' values were calculated beforehand in the DFT code, with the same PAW files. A threshold shift is the vacuum step of a blank, which is the same stack with a layer of HfO₂, less this stack's.", "check_against_measurements": "This method missed its check: for six elements, differences between mean shifts were 0.32 V off, where 0.25 was allowed and predicting no change gives 0.44. That supports a large change's direction, and not its size. The other quantities are unchecked. No measured shift was compared for In.", "limits": "There is no silicon channel, gate metal or fixed charge, and the layer was put at the interface by hand. The potentials have no explicit long-range electrostatics. PET-MAD's energies favour large dipoles more than r²SCAN's do, so it probably exaggerates differences between layers. The slab's free faces can set its gap. The melt's height is fixed by an assumed volume for each oxide, which the added thickness mostly repeats.", "note": "This is one small glass. Its step scatters from glass to glass by 0.6 to 1.2 V, depending on the layer, so only the mean of many is a prediction. A state's shares are as the DFT code divides it among the atoms, and another division would give other shares.", "zero_of_the_shifts": "The blank only adds HfO₂ to HfO₂, which should shift nothing, yet its vacuum step lies 0.26 ± 0.05 V from that of the stack with no layer, for an unknown cause. So the zero of these shifts is unsure by about that much, and those from the blank were mostly more negative than the measured ones. This layer's mean shift is negative from the blank and positive from the stack with no layer, so the calculation doesn't show which way it moves a threshold.", "threshold_shift_of_all_cells_V": {"mean": -0.026, "standard_error": 0.066, "cells": 124, "mean_from_the_stack_with_no_layer": 0.25}, "r2SCAN": {"vacuum_step_hafnia_less_silica_eV": -1.825, "slab_gap_eV": 2.252, "highest_filled_state_shares": {"O": 0.95, "Si": 0.03, "Hf": 0.0, "In": 0.01}, "lowest_empty_state_shares": {"O": 0.54, "Si": 0.03, "Hf": 0.03, "In": 0.4}, "threshold_shift_V": 0.723, "largest_force_left_eV_per_angstrom": 0.099, "dopants": {"In": {"effective_coordination_number": 4.45, "oxygen_bond_angstrom": 2.127, "share_of_its_oxygens_on_Si": 0.64, "share_of_its_oxygens_on_Hf": 0.32}}, "Si_O_Si_bridges": 40, "oxygens_on_one_Si": 16, "O_O_bonds": 0}, "structure_from_the_learned_potentials": {"cell_angstrom": [10.5, 10.5, 28.0], "elements": "O Si O Si O O Si Si O Si O Si O O O O Si O O O O Si Si O O O Si O O O O O Si O O O O Si O O O O Si O O Si Si Si O O O Si O O Si O O O O O O Si Si O O O O O Si Si Si Si O O O O O Hf O Hf O Hf O O O O Hf O O O Hf O O O Hf Hf O O O O O Hf O O O Hf O O O O O Hf Hf Hf Hf Hf Hf O O Hf O O O O Hf Hf O Hf O O Hf O Hf O O O O Hf Hf Hf O O O O O In In O O In O O In O O In O In In O O O In O", "tags": "11000111100000111010100001100110101010001001010000001100100111111111110012121112111122121221121111122122122212211212212221221212222211112212121111111111111111111111", "positions_angstrom": [[2.659, 10.23, 12.206], [4.193, 9.806, 14.538], [5.775, 4.204, 5.272], [0.482, 7.724, 5.915], [7.397, 4.171, 7.282], [2.549, 3.681, 9.669], [6.6, 1.092, 10.37], [4.208, 10.225, 11.638], [3.768, 0.835, 14.804], [7.151, 4.893, 5.835], [1.87, 5.605, 8.15], [2.647, 4.184, 8.161], [4.549, 8.046, 6.173], [10.038, 4.964, 7.146], [6.77, 2.346, 9.349], [6.788, 5.152, 10.06], [6.3, 6.601, 9.559], [0.224, 9.252, 5.371], [7.499, 7.686, 9.454], [6.677, 8.81, 7.286], [7.679, 1.275, 11.592], [1.114, 0.074, 5.823], [10.056, 5.0, 5.515], [2.691, 8.866, 8.076], [0.391, 0.531, 7.191], [1.576, 2.224, 14.743], [2.408, 3.857, 11.267], [0.072, 7.45, 7.49], [1.223, 1.496, 5.042], [10.261, 5.952, 9.664], [1.066, 7.826, 12.622], [8.544, 4.627, 5.011], [2.7, 8.59, 9.669], [0.797, 4.043, 5.035], [2.108, 2.346, 11.731], [3.434, 2.932, 5.326], [6.872, 10.214, 9.58], [5.918, 7.465, 6.804], [4.088, 4.281, 7.425], [10.306, 6.548, 5.033], [3.466, 2.886, 16.547], [8.363, 1.619, 7.376], [0.286, 5.98, 8.171], [8.265, 6.539, 11.768], [2.669, 10.062, 5.876], [3.883, 6.45, 11.395], [9.507, 0.617, 7.999], [7.537, 9.067, 8.631], [5.611, 6.534, 8.096], [2.092, 7.518, 5.863], [8.942, 9.605, 8.104], [4.738, 3.371, 6.229], [7.384, 2.601, 13.912], [9.857, 1.186, 9.496], [7.131, 2.637, 7.766], [1.788, 3.089, 7.288], [8.261, 3.85, 11.694], [5.706, 2.26, 6.999], [6.842, 6.506, 5.867], [3.764, 4.809, 11.521], [5.128, 0.967, 11.117], [8.235, 2.467, 12.53], [3.227, 2.333, 15.026], [5.271, 6.982, 10.776], [1.229, 4.712, 12.05], [2.773, 7.092, 10.376], [4.006, 9.353, 10.274], [1.304, 9.179, 10.345], [1.319, 9.317, 11.984], [7.392, 5.226, 11.566], [1.808, 2.898, 5.651], [3.081, 8.616, 6.511], [0.897, 0.382, 17.134], [2.242, 9.014, 22.985], [7.354, 0.435, 17.196], [5.742, 9.012, 22.981], [5.828, 5.488, 19.273], [0.463, 6.894, 18.86], [7.549, 8.387, 17.284], [3.993, 2.614, 22.547], [0.465, 5.545, 17.348], [3.963, 1.565, 18.867], [5.356, 9.316, 15.502], [5.992, 4.91, 15.479], [3.995, 4.084, 21.156], [7.494, 4.083, 21.165], [5.896, 4.442, 17.482], [2.251, 6.571, 22.93], [2.205, 7.982, 19.186], [0.492, 4.087, 21.169], [7.492, 2.61, 22.552], [3.851, 3.212, 13.863], [5.794, 0.24, 19.296], [9.242, 6.57, 22.937], [3.988, 6.818, 18.862], [0.558, 1.619, 18.782], [9.213, 2.708, 19.05], [0.498, 8.356, 17.232], [2.217, 5.46, 19.279], [2.246, 3.763, 22.977], [7.496, 1.358, 20.966], [5.679, 9.403, 17.497], [4.0, 6.612, 20.971], [0.485, 1.361, 20.971], [9.351, 0.004, 15.526], [5.745, 5.201, 21.453], [0.49, 9.332, 21.172], [7.495, 6.61, 20.975], [5.739, 7.98, 19.012], [3.991, 9.332, 21.165], [9.24, 3.761, 22.985], [9.321, 4.202, 17.655], [2.173, 4.311, 17.532], [3.994, 7.863, 22.558], [2.285, 9.39, 17.729], [0.492, 7.866, 22.565], [9.242, 5.202, 21.461], [2.184, 0.205, 19.346], [5.744, 1.318, 22.917], [7.492, 7.862, 22.561], [3.991, 1.357, 20.966], [9.293, 0.214, 19.108], [7.494, 9.33, 21.167], [5.744, 6.568, 22.931], [9.238, 9.478, 17.488], [0.491, 2.614, 22.555], [9.294, 3.657, 15.546], [5.743, 10.446, 21.448], [0.494, 6.613, 20.98], [9.24, 9.013, 22.989], [2.241, 10.449, 21.454], [5.74, 3.76, 22.978], [7.541, 6.95, 18.86], [3.954, 0.177, 17.464], [2.606, 9.129, 14.879], [9.273, 8.032, 19.07], [2.24, 1.322, 22.922], [9.241, 10.45, 21.455], [7.394, 1.648, 18.833], [2.245, 5.203, 21.455], [5.568, 2.781, 18.736], [9.238, 1.319, 22.928], [9.28, 5.482, 19.344], [7.487, 3.028, 17.215], [4.018, 5.336, 17.438], [7.866, 4.908, 14.504], [0.756, 0.317, 14.814], [6.412, 5.156, 12.871], [9.75, 5.606, 13.788], [0.512, 3.984, 14.114], [2.354, 2.782, 18.984], [0.24, 10.322, 12.652], [0.328, 1.493, 11.206], [4.831, 9.628, 13.026], [9.816, 2.291, 12.912], [10.261, 6.211, 11.684], [3.779, 6.817, 13.011], [8.164, 1.723, 15.61], [4.596, 5.038, 13.944], [7.652, 5.567, 17.371], [0.529, 3.054, 17.352], [2.166, 5.241, 15.059], [2.074, 7.133, 14.342], [3.891, 8.155, 17.336]]}, "structure_after_r2SCAN": {"cell_angstrom": [10.5, 10.5, 28.0], "elements": "O Si O Si O O Si Si O Si O Si O O O O Si O O O O Si Si O O O Si O O O O O Si O O O O Si O O O O Si O O Si Si Si O O O Si O O Si O O O O O O Si Si O O O O O Si Si Si Si O O O O O Hf O Hf O Hf O O O O Hf O O O Hf O O O Hf Hf O O O O O Hf O O O Hf O O O O O Hf Hf Hf Hf Hf Hf O O Hf O O O O Hf Hf O Hf O O Hf O Hf O O O O Hf Hf Hf O O O O O In In O O In O O In O O In O In In O O O In O", "tags": "11000111100000111010100001100110101010001001010000001100100111111111110012121112111122121221121111122122122212211212212221221212222211112212121111111111111111111111", "positions_angstrom": [[2.877, 10.125, 12.199], [4.616, 9.69, 14.34], [5.775, 4.204, 5.272], [0.482, 7.724, 5.915], [7.397, 4.171, 7.282], [2.583, 3.608, 9.631], [6.669, 1.109, 10.354], [4.388, 10.132, 11.541], [4.256, 0.758, 14.474], [7.151, 4.893, 5.835], [1.87, 5.605, 8.15], [2.647, 4.184, 8.161], [4.549, 8.046, 6.173], [10.038, 4.964, 7.146], [6.781, 2.371, 9.343], [7.0, 5.18, 9.984], [6.383, 6.584, 9.519], [0.224, 9.252, 5.371], [7.56, 7.684, 9.429], [6.677, 8.81, 7.286], [7.795, 1.306, 11.511], [1.114, 0.074, 5.823], [10.056, 5.0, 5.515], [2.691, 8.866, 8.076], [0.391, 0.531, 7.191], [2.02, 2.152, 14.521], [2.65, 3.756, 11.226], [0.072, 7.45, 7.49], [1.223, 1.496, 5.042], [10.312, 5.916, 9.679], [1.307, 7.797, 12.667], [8.544, 4.627, 5.011], [2.8, 8.539, 9.64], [0.797, 4.043, 5.035], [2.345, 2.234, 11.663], [3.434, 2.932, 5.326], [6.896, 10.217, 9.577], [5.918, 7.465, 6.804], [4.088, 4.281, 7.425], [10.306, 6.548, 5.033], [3.977, 2.773, 16.236], [8.363, 1.619, 7.376], [0.286, 5.98, 8.171], [8.545, 6.549, 11.754], [2.669, 10.062, 5.876], [4.02, 6.377, 11.334], [9.507, 0.617, 7.999], [7.537, 9.067, 8.631], [5.611, 6.534, 8.096], [2.092, 7.518, 5.863], [8.942, 9.605, 8.104], [4.738, 3.371, 6.229], [7.663, 2.658, 13.761], [9.893, 1.192, 9.48], [7.131, 2.637, 7.766], [1.788, 3.089, 7.288], [8.574, 3.875, 11.527], [5.706, 2.26, 6.999], [6.842, 6.506, 5.867], [3.994, 4.738, 11.336], [5.21, 0.958, 11.099], [8.478, 2.493, 12.362], [3.678, 2.238, 14.718], [5.398, 6.956, 10.753], [1.511, 4.645, 12.02], [2.887, 7.048, 10.354], [4.124, 9.319, 10.161], [1.429, 9.134, 10.346], [1.514, 9.258, 11.972], [7.686, 5.246, 11.451], [1.808, 2.898, 5.651], [3.081, 8.616, 6.511], [1.367, 0.263, 16.826], [2.745, 8.908, 22.651], [7.787, 0.321, 16.895], [6.245, 8.906, 22.646], [6.357, 5.381, 18.96], [0.962, 6.786, 18.527], [8.051, 8.267, 16.958], [4.496, 2.508, 22.213], [0.91, 5.434, 17.041], [4.433, 1.447, 18.537], [5.862, 9.245, 15.212], [6.376, 4.858, 15.288], [4.498, 3.978, 20.822], [7.997, 3.977, 20.831], [6.366, 4.308, 17.23], [2.754, 6.465, 22.595], [2.694, 7.885, 18.814], [0.995, 3.981, 20.834], [7.994, 2.504, 22.217], [4.208, 3.167, 13.542], [6.284, 0.113, 18.981], [9.744, 6.464, 22.602], [4.479, 6.714, 18.54], [1.056, 1.516, 18.471], [9.706, 2.587, 18.753], [1.0, 8.205, 16.807], [2.684, 5.364, 18.945], [2.749, 3.657, 22.642], [7.999, 1.252, 20.631], [6.193, 9.293, 17.198], [4.503, 6.506, 20.636], [0.987, 1.255, 20.636], [9.759, -0.057, 15.285], [6.248, 5.095, 21.119], [0.993, 9.226, 20.837], [7.998, 6.504, 20.64], [6.245, 7.858, 18.694], [4.494, 9.226, 20.83], [9.743, 3.655, 22.65], [9.801, 4.074, 17.367], [2.649, 4.218, 17.188], [4.496, 7.757, 22.223], [2.799, 9.273, 17.343], [0.995, 7.76, 22.23], [9.745, 5.096, 21.126], [2.686, 0.089, 19.0], [6.246, 1.212, 22.583], [7.995, 7.756, 22.227], [4.494, 1.251, 20.631], [9.77, 0.096, 18.768], [7.997, 9.224, 20.832], [6.246, 6.462, 22.596], [9.728, 9.362, 17.151], [0.994, 2.508, 22.221], [9.703, 3.528, 15.29], [6.246, 10.34, 21.114], [0.997, 6.507, 20.645], [9.743, 8.907, 22.655], [2.744, 10.343, 21.119], [6.242, 3.654, 22.643], [8.052, 6.835, 18.522], [4.455, 0.058, 17.129], [3.059, 9.055, 14.834], [9.792, 7.928, 18.723], [2.743, 1.216, 22.587], [9.743, 10.344, 21.12], [7.875, 1.523, 18.533], [2.748, 5.097, 21.12], [6.041, 2.651, 18.467], [9.741, 1.213, 22.594], [9.753, 5.382, 19.023], [7.952, 2.913, 16.959], [4.5, 5.203, 17.179], [8.252, 4.938, 14.366], [1.157, 0.296, 14.62], [6.716, 5.125, 12.746], [10.158, 5.63, 13.762], [0.879, 3.906, 13.986], [2.841, 2.667, 18.655], [0.454, 10.297, 12.585], [0.562, 1.425, 11.07], [5.11, 9.406, 12.798], [10.049, 2.248, 12.736], [10.541, 6.197, 11.681], [3.935, 6.688, 12.952], [8.527, 1.622, 15.307], [4.937, 4.989, 13.826], [8.154, 5.458, 17.012], [1.01, 2.944, 17.039], [2.576, 5.122, 14.984], [2.325, 7.066, 14.376], [4.409, 8.011, 17.0]]}, "run_times": ["melt and quench of 2 cells with the learned potential PET-MAD, 64 runs (164 atoms): 2,241 to 4,167 s each on 4 vCPUs (AMD EPYC, Intel Xeon).", "r²SCAN relaxation, 127 runs (164 atoms): 98 to 1,196 s each on 16 vCPUs (AMD EPYC, Intel Xeon).", "HSE06 single point, 4 runs (164 atoms): 420 to 508 s each on 16 vCPUs (AMD EPYC)."]}